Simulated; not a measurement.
{"formula": "Mo2Cr", "space_group": "P-3m1", "property": "Bader charges", "method": {"name": "r²SCAN, with Bader's analysis of the density", "program": "our DFT code", "known_error": "In our tests on over 100 crystals, our DFT code's and VASP's mean charges of an element differed by 0.01 e in the median, and by about 0.3 e at most, in perchlorates, where our DFT code's match a calculation with all the electrons."}, "notes": ["A Bader charge is not an oxidation state: in a salt it's usually smaller, and in an alloy it also counts how the atoms share the space.", "Our own script averages the atoms' charges, and gives any maximum of the density on a bond between two like atoms of a non-metal or metalloid to those atoms.", "Electrons between the atoms, as in an electride, count as an atom's unless the density has a maximum there.", "The remaining notes are on the crystal's structure and ground state.", "r²SCAN puts the magnetic metals Cr, Fe and Co too low in energy beside many of their compounds, so one that has been made can seem unstable, most of all where that element is among its competing phases.", "r²SCAN can give a metal moments that are too large, or that the real one lacks, and can choose the wrong order."], "values": {"mean_charges_e": {"Mo": -0.16, "Cr": 0.33}, "mean_basin_volumes_Å3": {"Mo": 16.2, "Cr": 11.9}}, "structure": {"cell": {"a": 4.382, "c": 2.668}, "sites": [["Mo", "2d", "1/3", "2/3", 0.3431], ["Cr", "1a", 0, 0, 0]], "relaxed_in": "r²SCAN", "starting_structure": "a calculated one from the Alexandria database"}, "ground_state": {"method": "r²SCAN", "program": "our DFT code", "energy_above_hull_meV_per_atom": 106, "magnetic_order": "antiferromagnetic"}, "run_times": {"this_property": ["Our DFT code, r²SCAN single point with Bader charges (6 atoms, 972 k-points, spin-polarised): 66 s on 4 vCPUs (Intel Xeon)."]}}